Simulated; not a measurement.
{"formula": "SiO2", "space_group": "Fd-3m", "property": "surface energy and band edges", "of": {"face": "(1 0 0)", "termination": "half a plane of O, with Si at 0.93 Å beneath it as cut"}, "method": {"name": "r²SCAN on a slab, with HSE06 for the band edges that are marked so", "program": "dft", "known_error": "In our tests on ten faces, ionisation energies were on average 0.4 eV off in HSE06 and 0.8 in r²SCAN, and up to 1.1 and 1.7 too low (MgO), and seven faces' affinities 0.3 and 0.4 eV off on average, and up to 0.9 and 1.2; the surface energy is untested."}, "notes": ["The cut parts groups that share a corner in the crystal, and leaves the bridging O on only one of them. Such a face may bond again in a way that wasn't found, and lie much lower.", "The band edges are the crystal's own, and leave out the face's states in the gap.", "The cut leaves half of one plane on each side, and a face that ends in a whole plane can have very different values.", "The cut breaks 7.3 Si–O (1.60 Å) bonds per nm², for the two new faces together.", "The slab is bare and stoichiometric. A learned potential (PET-OMat) chose its cut and starting positions, from which r²SCAN relaxed it, with its middle held. A reconstruction may have been missed.", "The remaining notes are on the crystal's structure and ground state.", "The gap in r²SCAN is typically 20 to 30% too narrow, by our tests."], "caution": "Some of these results are doubtful; see the notes after them.", "values": {"surface_energy_J_per_m2": 1.94, "ionisation_energy_eV": 7.41, "electron_affinity_eV": 1.36, "ionisation_energy_hse06_eV": 8.31, "electron_affinity_hse06_eV": 1.15, "gap_at_face_eV": 4.63, "filled_surface_states_above_valence_top_eV": 0.5, "empty_surface_states_below_conduction_bottom_eV": 0.92, "tensile_surface_stress_averaged_over_directions_N_per_m": -0.2, "outer_atoms_move_out_from_slab_middle_A": {"O": -2.54}}, "measured": ["Measured on SiO2 (amorphous): electron affinity 0.9 eV (298 K).", "Measured on SiO2 (amorphous): electron affinity 0.9 eV (300 K, approximate).", "Measured on SiO2 (amorphous): ionisation energy 9.4 eV.", "Measured on SiO2 (amorphous): mean surface energy 0.259 J/m² (296 K, heat of solution).", "Measured on SiO2 (phase not stated): mean surface energy 0.287 J/m² (surface free energy in vacuo).", "Measured on SiO2 (amorphous): mean surface energy 0.259 J/m² (296 K, surface enthalpy, dried precipitated silica gel, heat of solution calorimetry)."], "structure": {"origin_choice": 2, "cell": {"a": 7.401}, "sites": [["Si", "8a", 0.125, 0.125, 0.125], ["O", "16c", 0, 0, 0]], "relaxed_in": "r²SCAN", "starting_structure": "a calculated one from the Materials Project", "slab": {"atoms": 36, "thickness_A": 22.2, "surface_cell": {"a": 5.23, "b": 5.23, "gamma": 90.0}}}, "ground_state": {"method": "r²SCAN", "program": "dft", "energy_above_hull_meV_per_atom": 25, "magnetic_order": "none"}, "notes_on_the_results": {"notes": ["Relaxing moves O atoms by up to 2.8 Å, so the values are of a face that has rearranged, and may no longer end as it was cut.", "The face's states suggest that broken Si–O bonds are left dangling, and a face that rebonds can have a far lower energy and other band edges.", "The gap is wider than any in our tests, so the band edges may be off by more than in those.", "The remaining notes are on the crystal's structure and ground state.", "The crystal lies 25 meV per atom above another structure of this formula, a measured one (COD 9005017) in space group P3_221."]}, "run_times": {"this_property": ["The learned potential PET-OMat, first guess at the structure, which DFT may not use (6 atoms): 9 s on 4 vCPUs (Intel Xeon).", "The learned potential PET-OMat, screening and relaxations of candidate slabs, 3 runs (at most 128 atoms): from 2.1 min (1 face) to 10 min (7 faces) on 16 vCPUs (AMD EPYC), summing to 15 min.", "r²SCAN relaxation in a fixed cell, 6 runs (cell with vacuum): from 20 s (24 atoms, 16 k-points, 8 steps) to 59 s (36 atoms, 16 k-points, 14 steps) on 16 vCPUs (AMD EPYC), summing to 3.6 min.", "r²SCAN single point, 2 runs (12 k-points, cell with vacuum): 15 s (48 atoms) and 23 s (72 atoms) on 16 vCPUs (AMD EPYC).", "r²SCAN single point, 10 runs: from 6 s (6 atoms, 112 k-points) to 53 s (42 atoms, 12 k-points, cell with vacuum) on 4 vCPUs (AMD EPYC), summing to 4.4 min.", "r²SCAN single point with band energies, 3 runs (cell with vacuum): from 34 s (36 atoms, 16 k-points, bands at 28 k-points) to 42 s (42 atoms, 12 k-points, bands at 22 k-points) on 16 vCPUs (AMD EPYC), summing to 1.9 min.", "r²SCAN single point with band energies (6 atoms, 4×4×4 k-mesh, bands at 1 k-point): 4 s on 4 vCPUs (AMD EPYC).", "HSE06 single point (6 atoms, 4×4×4 k-mesh): 5 s on 16 vCPUs (AMD EPYC).", "HSE06 single point, 3 runs (cell with vacuum): from 1.8 min (24 atoms, 9 k-points) to 10 min (48 atoms, 6 k-points) on 16 vCPUs (AMD EPYC), summing to 15 min.", "Together these used 10 vCPU-hours.", "These runs were for 3 cuts of its faces together."]}}